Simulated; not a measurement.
{"material": "amorphous HfAl₂O₅", "defect": "Nb in place of Al", "method": "These results are calculated by density functional theory, in the hybrid HSE06 unless a key names another functional. The film is modelled by 6 periodic cells, with no surface, which were chosen from 8 for a low energy and a wide gap. First the learned potential PET-MAD-S 1.6 quenched them from the melt at about 70 K/ps, with springs to keep hot anions from pairing. r²SCAN then aged each by keeping whichever of over 100 local disturbances lowered it, and r²SCAN+rVV10 relaxed it to zero stress. Plain r²SCAN then relaxed its atoms once more. Each site is a random Al atom of a cell. The film only relaxes about the defect, and isn't melted or annealed with it, so an impurity that was there during growth may be bonded otherwise. Our plane-wave PAW DFT code relaxed each charge at fixed volume and spin, first in r²SCAN (500 eV) from distorted starts and from the neighbouring charges' structures, and then in HSE06 (450 eV) from the best of those, at the k-point (¼, ¼, ¼), with Γ too for the band edges. Spin–orbit coupling and zero-point motion are left out. Charged cells have Kumagai and Oba's correction, and vertical levels that of Gake et al., both in our own code, with the film's dielectric constants from perturbation theory in r²SCAN, at Γ in one to three of its cells.", "known_error": "In our tests, mostly on vacancies, H and main-group guests in oxides and nitrides, a site's thermodynamic level in HSE06 moved by 0.05 eV in VASP at the same structures (root mean square), by 0.2 in a cell four times as large, and by 0.2 with 60% more starts, which moved a mean of six sites by 0.1. Most hardly moved, and a few by 1 eV or more. Those starts moved HSE06's vertical levels by 0.4 eV, and formation energies in both HSE06 and r²SCAN by 0.2, apart from two sites in Si₃N₄. Where we compared them, HSE06's gaps of such cells lay from about 1.5 eV under measured ones (SiO₂ and AlN) to about 1 over (Nb₂O₅), so whether a level near an edge is in a real film's gap isn't settled.", "check_against_measurements": "In HSE06, eleven vertical levels in amorphous oxides were 0.9 eV from measured absorption, photoemission and detrapping energies (root mean square), which misses our bar of 0.6, though an absorption also has the attraction that these leave out. The error in a change was 1.2 eV, against 2.1 for predicting none. HSE06's thermodynamic levels in two silicate glasses failed against redox potentials in melts: under 80% of pairs were in order, and changes were worse than predicting none. A melt compensates each charge and these cells don't, and the errors follow the defect's charge, by about 1 eV for each unit.", "definitions": "A level is the Fermi level at which two relaxed charges are equal in energy, whatever barrier lies between them. A vertical level keeps the atoms of its first charge, and has no attraction between electron and hole. Each method's edges are its own highest filled and lowest empty levels of the same cell with nothing added. They can be tail states, and they and the film's own traps can lie on the miscoordinated atoms that a fast quench leaves. U is the level at which a charge gains an electron less that at which it loses one. It is given only at sites where every carrier is on or beside the defect, and the spin on the Nb changes in both steps with no bond between anions made or broken, so its mean needn't be the difference of the mean levels. A carrier counts as spread if under about half of it lies in a sphere of 15 atoms' volume. So small a cell can't hold a shallow, hydrogen-like state. A state with no unpaired electron is spin-restricted. Each method has its own state of each charge, which is the lowest that it found, except that one with a spread carrier has to be 0.7 eV lower to count, and one with a carrier trapped elsewhere 0.5 eV. Charges that weren't tried can be lower, as the film itself can trap further carriers. A bond is any contact within 0.45 Å of the covalent radii's sum that no third atom bridges at over 80°. Formation energies have the Fermi level at the method's own valence edge, and exchange atoms with bcc Nb and fcc Al. They leave out what the glass itself gained, where undoing the defect shows a gain. If the Nb held all the change, its formal valence would be the charge plus 3.", "charges_tried": ["+2", "+1", "0", "−1"], "sites": 6, "levels": [{"charges": "+2/+1", "above_valence_edge_in_hse06_ev": {"mean": 3.2, "standard_deviation": 0.2, "sites": 6}, "below_conduction_edge_in_hse06_ev": {"mean": 2.53, "standard_deviation": 0.2, "sites": 6}, "above_valence_edge_by_site_in_hse06_ev": [3.39, 3.03, 3.18, 3.02, 3.49, 3.08], "above_valence_edge_in_r2scan_ev": {"mean": 2.48, "standard_deviation": 0.18, "sites": 6}}, {"charges": "+1/0", "above_valence_edge_in_hse06_ev": {"mean": 4.19, "standard_deviation": 0.18, "sites": 6}, "below_conduction_edge_in_hse06_ev": {"mean": 1.54, "standard_deviation": 0.27, "sites": 6}, "above_valence_edge_by_site_in_hse06_ev": [4.37, 4.0, 4.27, 4.09, 3.99, 4.38], "above_valence_edge_in_r2scan_ev": {"mean": 3.32, "standard_deviation": 0.18, "sites": 6}}, {"charges": "0/−1", "above_valence_edge_in_hse06_ev": {"mean": 4.78, "standard_deviation": 0.23, "sites": 6}, "below_conduction_edge_in_hse06_ev": {"mean": 0.95, "standard_deviation": 0.29, "sites": 6}, "above_valence_edge_by_site_in_hse06_ev": [4.62, 5.17, 4.55, 4.64, 4.76, 4.94], "above_valence_edge_where_all_carriers_are_on_or_beside_the_defect_in_hse06_ev": {"mean": 4.83, "standard_deviation": 0.23, "sites": 5}, "above_valence_edge_in_r2scan_ev": {"mean": 3.91, "standard_deviation": 0.27, "sites": 6}, "notes_on_hse06": ["At 1 of the 6 sites a carrier lies mainly on the film's atoms beyond the defect's first neighbours at charge −1, in a trap that the film has anyway or that the defect made."]}], "vertical_levels": [{"from_charge": "+2", "to_charge": "+1", "above_valence_edge_in_hse06_ev": {"mean": 4.47, "standard_deviation": 0.13, "sites": 6}, "below_conduction_edge_in_hse06_ev": {"mean": 1.26, "standard_deviation": 0.2, "sites": 6}, "above_valence_edge_by_site_in_hse06_ev": [4.56, 4.32, 4.45, 4.43, 4.69, 4.39]}, {"from_charge": "+1", "to_charge": "+2", "above_valence_edge_in_hse06_ev": {"mean": 1.97, "standard_deviation": 0.24, "sites": 6}, "below_conduction_edge_in_hse06_ev": {"mean": 3.77, "standard_deviation": 0.23, "sites": 6}, "above_valence_edge_by_site_in_hse06_ev": [2.19, 1.75, 2.01, 1.72, 2.3, 1.83]}, {"from_charge": "+1", "to_charge": "0", "above_valence_edge_in_hse06_ev": {"mean": 5.49, "standard_deviation": 0.15, "sites": 6}, "below_conduction_edge_in_hse06_ev": {"mean": 0.24, "standard_deviation": 0.22, "sites": 6}, "above_valence_edge_by_site_in_hse06_ev": [5.57, 5.38, 5.43, 5.28, 5.69, 5.58], "notes_on_hse06": ["At 1 of the 6 sites it lies within the conduction band."]}, {"from_charge": "0", "to_charge": "+1", "above_valence_edge_in_hse06_ev": {"mean": 2.79, "standard_deviation": 0.24, "sites": 6}, "below_conduction_edge_in_hse06_ev": {"mean": 2.94, "standard_deviation": 0.35, "sites": 6}, "above_valence_edge_by_site_in_hse06_ev": [3.01, 2.53, 2.78, 2.88, 2.48, 3.07]}, {"from_charge": "0", "to_charge": "−1", "above_valence_edge_in_hse06_ev": {"mean": 6.04, "standard_deviation": 0.22, "sites": 3}, "below_conduction_edge_in_hse06_ev": {"mean": -0.17, "standard_deviation": 0.15, "sites": 3}, "above_valence_edge_by_site_in_hse06_ev": [6.09, 6.23, null, null, 5.8, null], "notes_on_hse06": ["At 3 of the 6 sites it lies within the conduction band.", "At 3 of the 6 sites there is no value, as a carrier lay away from the defect, the orbital nearest the gap wasn't the defect's, the changed state wasn't found on it, or a calculation failed. The mean leaves such sites out."]}, {"from_charge": "−1", "to_charge": "0", "above_valence_edge_in_hse06_ev": {"mean": 3.5, "standard_deviation": 0.29, "sites": 4}, "below_conduction_edge_in_hse06_ev": {"mean": 2.23, "standard_deviation": 0.37, "sites": 4}, "above_valence_edge_by_site_in_hse06_ev": [3.36, 3.72, null, 3.16, null, 3.76], "notes_on_hse06": ["At 2 of the 6 sites there is no value, as a carrier lay away from the defect, the orbital nearest the gap wasn't the defect's, the changed state wasn't found on it, or a calculation failed. The mean leaves such sites out."]}], "u_by_charge_in_hse06_ev": {"+1": {"mean": 0.99, "standard_deviation": 0.26, "sites": 6}, "0": {"mean": 0.66, "standard_deviation": 0.34, "sites": 5}}, "states_in_hse06": [{"charge": "+2", "sites_where_it_is_the_lowest_of_the_charges_tried_somewhere_in_the_gap": 6, "sites_by_unpaired_electrons": {"0": 6}, "bonds_of_the_added_Nb": {"O": {"mean_number": 5.8, "mean_length_angstrom": 1.99}}, "formation_energy_in_r2scan_ev": {"mean": -2.44, "standard_deviation": 0.35, "sites": 6}}, {"charge": "+1", "sites_by_where_its_carriers_lie": {"on or beside the defect": 6}, "sites_where_it_is_the_lowest_of_the_charges_tried_somewhere_in_the_gap": 6, "sites_by_unpaired_electrons": {"1": 6}, "sites_by_element_with_most_spin": {"Nb": 6}, "spin_on_the_added_Nb_where_the_state_has_unpaired_electrons": {"mean": 0.75, "standard_deviation": 0.03, "sites": 6}, "bonds_of_the_added_Nb": {"O": {"mean_number": 5.8, "mean_length_angstrom": 2.05}}, "formation_energy_in_r2scan_ev": {"mean": 0.04, "standard_deviation": 0.35, "sites": 6}}, {"charge": "0", "sites_by_where_its_carriers_lie": {"on or beside the defect": 6}, "sites_where_it_is_the_lowest_of_the_charges_tried_somewhere_in_the_gap": 6, "sites_by_unpaired_electrons": {"2": 5, "0": 1}, "sites_by_element_with_most_spin": {"Nb": 5}, "spin_on_the_added_Nb_where_the_state_has_unpaired_electrons": {"mean": 1.38, "standard_deviation": 0.13, "sites": 5}, "bonds_of_the_added_Nb": {"O": {"mean_number": 5.8, "mean_length_angstrom": 2.12}}, "formation_energy_in_r2scan_ev": {"mean": 3.36, "standard_deviation": 0.28, "sites": 6}}, {"charge": "−1", "sites_by_where_its_carriers_lie": {"on or beside the defect": 5, "some trapped elsewhere in the film": 1}, "sites_where_it_is_the_lowest_of_the_charges_tried_somewhere_in_the_gap": 6, "sites_by_unpaired_electrons": {"1": 4, "3": 2}, "sites_by_element_with_most_spin": {"Nb": 6}, "the_guests_spin_and_bonds_are_of": "the 5 of these sites with no carrier elsewhere", "spin_on_the_added_Nb_where_the_state_has_unpaired_electrons": {"mean": 0.95, "standard_deviation": 0.7, "sites": 5}, "bonds_of_the_added_Nb": {"O": {"mean_number": 5.8, "mean_length_angstrom": 2.16}}, "formation_energy_in_r2scan_ev": {"mean": 7.27, "standard_deviation": 0.29, "sites": 6}}], "film": {"cells": 6, "atoms_in_a_cell": {"Al": 28, "Hf": 14, "O": 70}, "atoms_of_all_its_cells_by_number_of_bonds_in_r2scan": {"Al": {"4": 67, "5": 84, "6": 17}, "Hf": {"5": 4, "6": 35, "7": 39, "8": 6}, "O": {"2": 12, "3": 315, "4": 93}}, "density_in_r2scan_rvv10_g_per_cm3": 5.79, "static_dielectric_constant_in_r2scan": 13.41, "electronic_dielectric_constant_in_r2scan": 3.41, "gap_in_hse06_ev": 5.73, "gap_in_r2scan_ev": 4.59, "cells_found_to_trap_one_hole_stably_with_nothing_added_in_hse06": "6 of 6", "level_of_that_hole_above_valence_edge_in_hse06_ev": {"mean": 0.83, "standard_deviation": 0.22, "sites": 6}, "cells_found_to_trap_one_electron_stably_with_nothing_added_in_hse06": "6 of 6", "level_of_that_electron_above_valence_edge_in_hse06_ev": {"mean": 5.22, "standard_deviation": 0.3, "sites": 6}}, "run_times": ["a batch of r²SCAN relaxations in our DFT code, 100 runs (112 atoms): 14 to 1,223 s each on 16 vCPUs (AMD EPYC).", "a batch of r²SCAN single points in our DFT code, 6 runs (112 atoms): 10 to 14 s each on 16 vCPUs (AMD EPYC).", "a batch of HSE06 relaxations in our DFT code, 37 runs (112 atoms): 87 to 3,289 s each on 16 vCPUs (AMD EPYC).", "a batch of HSE06 single points in our DFT code, 12 runs (112 atoms): 27 to 1,526 s each on 16 vCPUs (AMD EPYC)."]}